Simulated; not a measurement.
{"formula": "MoPd2Au", "space_group": "R3m", "property": "Bader charges", "method": {"name": "r²SCAN, with Bader's analysis of the density", "program": "our DFT code", "known_error": "In our tests on over 100 crystals, our DFT code's and VASP's mean charges of an element differed by 0.01 e in the median, and by about 0.3 e at most, in perchlorates, where our DFT code's match a calculation with all the electrons."}, "notes": ["A Bader charge is not an oxidation state: in a salt it's usually smaller, and in an alloy it also counts how the atoms share the space.", "Our own script averages the atoms' charges, and gives any maximum of the density on a bond between two like atoms of a non-metal or metalloid to those atoms.", "Electrons between the atoms, as in an electride, count as an atom's unless the density has a maximum there.", "The values leave out spin–orbit coupling."], "values": {"mean_charges_e": {"Mo": 0.62, "Pd": -0.25, "Au": -0.12}, "mean_basin_volumes_Å3": {"Mo": 14.1, "Pd": 15.6, "Au": 17.5}}, "structure": {"cell": {"a": 2.82, "c": 27.311}, "sites": [["Mo", "3a", 0, 0, 0], ["Pd", "3a", 0, 0, 0.2547], ["Pd", "3a", 0, 0, 0.4121], ["Au", "3a", 0, 0, 0.8333]], "relaxed_in": "r²SCAN", "starting_structure": "a calculated one from the Alexandria database"}, "ground_state": {"method": "r²SCAN", "program": "our DFT code", "energy_above_hull_meV_per_atom": 39, "magnetic_order": "none"}, "run_times": {"this_property": ["Our DFT code, r²SCAN single point with Bader charges (4 atoms, 3,456 k-points): 55 s on 4 vCPUs (Intel Xeon)."]}}